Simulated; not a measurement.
{"formula": "AgCuCdSiSe4", "space_group": "I-4", "property": "point defect", "of": {"defect": "F on Se's site"}, "method": {"name": "HSE06 supercell at one k-point, with the atoms held where r²SCAN left them after a search in PBEsol, and corrected for its size", "program": "VASP 6.6.1, with our DFT code for the band gap and the permittivities, and pydefect 0.10.1 for the correction"}, "notes": ["Charges from +1 to −1 were calculated, in a supercell of 48 atoms whose images lie 10.8 Å apart. There, at one mean-value k-point, away from Γ, VASP relaxed eleven defect structures with PBEsol, and then, with r²SCAN, the best at each charge that the defect held. A relaxation stops, often at its first step in the second functional, once it is predicted to gain under 4 meV more in the first or 8 meV in the second, and that gain is counted. One that runs out of steps may have up to 50 meV left. The size correction (after Kumagai and Oba) uses a static permittivity of 10.1 to 11.6 by axis.", "Only the nearest neighbours are listed, so longer bonds may be left out.", "A shallow level's depth isn't the hybrid's own, since the model takes its mass and permittivity from the study in r²SCAN.", "The remaining notes are on the crystal's structure and ground state.", "r²SCAN puts Cu's and Ag's filled d levels too high, so such a compound's gap is typically 0.6 to 1.1 eV too narrow, and can close."], "structure": {"cell": {"a": 5.832, "c": 11.269}, "sites": [["Ag", "2a", 0, 0, 0], ["Cu", "2b", 0, 0, 0.5], ["Cd", "2c", 0, 0.5, 0.25], ["Si", "2d", 0, 0.5, 0.75], ["Se", "8g", 0.2054, 0.2622, 0.6265]], "relaxed_in": "r²SCAN", "starting_structure": "a calculated one from the Open Quantum Materials Database"}, "values": {"host_band_gap_eV": 1.37, "stable_charges": [1, 0], "transition_levels": [{"charges": "+1/0", "above_valence_band_eV": 1.36, "below_conduction_band_eV": 0.01, "kind": "shallow donor"}]}, "ground_state": {"method": "r²SCAN", "program": "our DFT code", "energy_above_hull_meV_per_atom": 12, "magnetic_order": "none"}, "notes_on_the_results": {"notes": ["VASP then ran HSE06 on three of the defect's structures and on the perfect cell, with the atoms held. Those are the states that were stable in r²SCAN or might become so, and the hybrid hasn't tested any other charge. The valence-band top is the perfect cell's highest level, moved by r²SCAN's step from its k-point to the true top, and the gap of 1.4 eV is HSE06's by our DFT code.", "As the Fermi level rises through the gap, the defect's charge goes from +1 to 0. (+1/0) is shallow: no deeper state of its electron was found, and a hydrogen-like model with a calculated band mass of 0.13 free-electron masses binds it by roughly 0.014 eV. No negative state was found to be stable in the gap (though the crossing (+1/−1) lies only 0.35 eV inside the conduction band).", "Counting from the valence-band top, the study from r²SCAN's energies, in the same gap, has (+1/0) shallow, about 0.014 eV from the conduction-band bottom by a hydrogen-like model.", "At a charge of +1, it has 1 Si at 1.61 Å, where Se had 1 Si at 2.30 Å, 1 Cu at 2.41 Å, 1 Ag at 2.63 Å and 1 Cd at 2.69 Å (of which 1 Ag is now 3.65 Å away, 1 Cu is now 3.48 Å away and 1 Cd is now 3.69 Å away), and lies 0.8 Å off the site, and one Cd atom has moved 0.7 Å away from the defect's site."], "on_the_method": {"known_error": "Twenty donors' levels were 0.13 eV from measured ones on average, but the eight deeper than 0.1 eV were 0.3 off and the worst 1.2."}}, "run_times": {"this_property": ["Our DFT code, r²SCAN single point (8 atoms, 4×4×4 k-mesh): 8 s on 4 vCPUs (AMD EPYC).", "Our DFT code, HSE06 single point with band energies (8 atoms, 75 k-points, bands at 1 k-point): 58 s on 16 vCPUs (AMD EPYC).", "Our DFT code, r²SCAN single point with band energies (8 atoms, 5×5×5 k-mesh, bands at 4 k-points): 15 s on 4 vCPUs (AMD EPYC).", "Our DFT code, r²SCAN DFPT Γ-point phonons, permittivity and Born charges with their ground state (8 atoms, 200 k-points, further k-points of its own for the field's response): 75 s on 16 vCPUs (AMD EPYC).", "pydefect, finite-size charge corrections, 12 runs: 2 to 3 s each on 4 vCPUs (AMD EPYC), summing to 27 s.", "Its runs, timed or not, include those on the perfect crystal, and the semilocal search for the defect's structures."]}}